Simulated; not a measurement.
{"formula": "C14H18Cl2N2Pt", "space_group": "P2_1/c", "property": "spin–orbit splittings at the band edges", "method": {"name": "r²SCAN with spin–orbit coupling", "program": "dft", "known_error": "In our tests on 11 semiconductors with no atom heavier than tellurium, r²SCAN's split-off energies were typically 5% under the measured ones (in Carrier and Wei, arXiv:cond-mat/0403409), while its gaps are usually too narrow, and its spin splittings have had only one test against measurement (Sakano et al., arXiv:1205.3005)."}, "notes": ["The bands, and so the gap, were made self-consistent with spin–orbit coupling, with no atom moved.", "The crystal has an inversion, which with time reversal keeps every level twofold, so no band's spins are split.", "Coordinates of k are in the reciprocal axes of the conventional cell.", "The remaining notes are on the crystal's structure and ground state.", "In a crystal of molecules, the gap in r²SCAN+rVV10 was typically 35 to 45% narrower than by G₀W₀ in our tests.", "With spin–orbit coupling a gap in r²SCAN+rVV10 is usually too narrow, so it needn't be nearer the real one than the gap without."], "values": {"r²SCAN_gap_without_the_coupling_eV": 2.99, "r²SCAN_gap_with_the_coupling_eV": 2.81, "valence_top_at": "zone-boundary point k = (0.5, 0.5, −0.5)", "conduction_bottom_at": "zone-boundary point k = (0.5, 0, 0)", "valence_spin_splitting_meV": 0, "valence_spin_splitting_coefficient_α_eV_Å": 0, "conduction_spin_splitting_meV": 0, "conduction_spin_splitting_coefficient_α_eV_Å": 0}, "structure": {"cell": {"a": 7.711, "b": 7.135, "c": 14.576, "beta": 115.51}, "sites": [["N", "4e", 0.1247, 0.0739, 0.1482], ["H", "4e", 0.0662, 0.6842, 0.6923], ["H", "4e", 0.1941, 0.1606, 0.618], ["H", "4e", 0.2032, 0.6019, 0.8759], ["H", "4e", 0.2831, 0.1583, 0.9731], ["H", "4e", 0.2998, 0.5701, 0.3453], ["H", "4e", 0.3581, 0.5719, 0.2402], ["H", "4e", 0.3721, 0.1116, 0.5103], ["H", "4e", 0.4758, 0.5157, 0.6398], ["H", "4e", 0.4836, 0.7156, 0.5121], ["Pt", "2a", 0, 0, 0], ["C", "4e", 0.1286, 0.548, 0.7194], ["C", "4e", 0.2039, 0.2446, 0.1781], ["C", "4e", 0.2082, -0.0015, 0.3212], ["C", "4e", 0.2902, 0.1743, 0.3534], ["C", "4e", 0.289, 0.1996, 0.779], ["C", "4e", 0.3708, 0.2296, 0.4624], ["C", "4e", 0.3722, 0.0075, 0.8069], ["Cl", "4e", 0.1633, 0.719, 0.0408]], "relaxed_in": "r²SCAN+rVV10", "starting_structure": "a measured one from the Crystallography Open Database"}, "ground_state": {"method": "r²SCAN+rVV10", "program": "dft", "energy_above_hull_meV_per_atom": 152, "magnetic_order": "none"}, "notes_on_the_results": {"notes": ["Without the coupling, neither edge is a threefold level that lies clear of the other bands, so no split-off energy is given."]}, "run_times": {"this_property": ["r²SCAN single point, 2 runs (74 atoms): 6 s (18 k-points) and 12 s (60 k-points) on 16 vCPUs (AMD EPYC).", "r²SCAN single point with band energies, 5 runs (74 atoms, 18 k-points): from 10 s (bands at 20 k-points) to 31 s (bands at 68 k-points) on 16 vCPUs, summing to 1.7 min.", "r²SCAN+SOC single point with band energies (74 atoms, 18 k-points, with a search for the band edges over many further k-points): 62 s on 16 vCPUs (Intel Xeon).", "Together these used 49 vCPU-minutes."]}}